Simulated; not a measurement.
{"formula": "NaAgZnF4", "space_group": "Imma", "property": "point defect", "of": {"defect": "Al on Zn's site"}, "method": {"name": "HSE06 supercell at one k-point, with the atoms held where r²SCAN left them after a search in PBEsol, and corrected for its size", "program": "VASP 6.6.1, with our DFT code for the band gap and the permittivities, and pydefect 0.10.1 for the correction"}, "notes": ["Charges from +1 to −1 were calculated, in a supercell of 84 atoms whose images lie 11.3 Å apart. There, at one mean-value k-point, away from Γ, VASP relaxed eleven defect structures with PBEsol, and then, with r²SCAN, the best at each charge that the defect held. A relaxation stops, often at its first step in the second functional, once it is predicted to gain under 4 meV more in the first or 8 meV in the second, and that gain is counted. One that runs out of steps may have up to 50 meV left. The size correction (after Kumagai and Oba) uses a static permittivity of 5.4 to 6.9 by axis.", "Only the nearest neighbours are listed, so longer bonds may be left out.", "The remaining notes are on the crystal's structure and ground state.", "r²SCAN puts Cu's and Ag's filled d levels too high, so such a compound's gap is typically 1 to 2 eV too narrow, and can close."], "caution": "Some of these results are doubtful; see the notes after them.", "structure": {"cell": {"a": 6.292, "b": 6.698, "c": 9.392}, "sites": [["Na", "4a", 0, 0, 0], ["Ag", "4e", 0, 0.25, 0.6296], ["Zn", "4c", 0.25, 0.25, 0.25], ["F", "8h", 0, 0.0468, 0.244], ["F", "8i", 0.2338, 0.25, 0.0404]], "relaxed_in": "r²SCAN", "starting_structure": "a calculated one from the Alexandria database"}, "values": {"host_band_gap_eV": 3.78, "stable_charges": [1, 0], "transition_levels": [{"charges": "+1/0", "above_valence_band_eV": 3.58, "below_conduction_band_eV": 0.2, "kind": "shallow donor"}]}, "ground_state": {"method": "r²SCAN", "program": "our DFT code", "energy_above_hull_meV_per_atom": 48, "magnetic_order": "none"}, "notes_on_the_results": {"notes": ["VASP then ran HSE06 on two of the defect's structures and on the perfect cell, with the atoms held. Those are the states that were stable in r²SCAN or might become so, and the hybrid hasn't tested any other charge. The valence-band top is the perfect cell's highest level, moved by r²SCAN's step from its k-point to the true top, and the gap of 3.8 eV is HSE06's by our DFT code.", "As the Fermi level rises through the gap, the defect's charge goes from +1 to 0. (+1/0) is shallow: no deeper state of its electron was found, and a hydrogen-like model with a calculated band mass of 0.55 free-electron masses binds it by roughly 0.2 eV. No negative state was found to be stable in the gap (though the crossing (+1/−1) lies only 0.12 eV inside the conduction band).", "Counting from the valence-band top, the study from r²SCAN's energies, in the same gap, has (+1/−1) at 3.53 eV.", "At a charge of +1, it has 6 F at 1.79 to 1.84 Å, where Zn had 6 F at 1.97 to 2.08 Å.", "At a charge of −1 the extra electrons spread widely from each of the search's usual starting structures that settled in PBEsol, whose conduction band lies too low. So four distorted starting structures were relaxed again at a k-point where that band lies 0.70 eV higher. The lowest structure that kept those electrons localised was relaxed in r²SCAN at the usual k-point, and kept them there too.", "A shallow level's depth isn't the hybrid's own, since the model takes its mass and permittivity from the study in r²SCAN. HSE06 often makes so wide a gap too narrow, by a few tenths of an eV or, in the widest, by over 2 eV, so levels may lie further from one edge or both than is given, and one just inside the true gap may be missed."], "on_the_method": {"known_error": "Twenty donors' levels were 0.13 eV from measured ones on average, but the eight deeper than 0.1 eV were 0.3 off and the worst 1.2."}}, "run_times": {"this_property": ["Our DFT code, r²SCAN single point (14 atoms, 48 k-points): 10 s on 4 vCPUs (Intel Xeon).", "Our DFT code, HSE06 single point with band energies (14 atoms, 48 k-points, bands at 1 k-point): 52 s on 16 vCPUs (Intel Xeon).", "Our DFT code, r²SCAN single point with band energies (14 atoms, 5×5×5 k-mesh, bands at 4 k-points): 16 s on 4 vCPUs (Intel Xeon).", "Our DFT code, r²SCAN DFPT Γ-point phonons, permittivity and Born charges with their ground state (14 atoms, 72 k-points, further k-points of its own for the field's response): 79 s on 16 vCPUs (Intel Xeon).", "pydefect, finite-size charge corrections, 13 runs: 1 to 3 s each on 4 vCPUs (AMD EPYC), summing to 28 s.", "Its runs, timed or not, include those on the perfect crystal, and the semilocal search for the defect's structures."]}}